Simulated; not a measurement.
{"formula": "C8H8Ag2CoN6O11", "space_group": "P-1", "property": "relaxed structure and formation energy", "method": {"name": "r²SCAN+rVV10", "program": "dft", "known_error": "On molecular and organic crystals with hydrogen in our tests, none with a Hubbard U, it put 14 formation energies 0.1 eV per atom below their measured enthalpies, and made volumes 5% too small, on average. Its competing phases and elements may have used any of our builds. Put on one zero, their energies agreed within 0.13 meV per atom in nine of ten, but about one magnetic run in fifty ended in another state."}, "notes": ["The hull is built from a list of measured and predicted phases of these elements, in the same method. Most of those were relaxed by a learned potential and then loosely by DFT, which in a few left the potential's cell as it was.", "In our tests the cohesive energies of 22 transition metals missed by 0.4 eV per atom on average, and a compound carries its elements' errors in proportion.", "The formation energy leaves out zero-point energy, which matters with so much hydrogen.", "An organic compound can lie far above the hull and still keep, since its bonds change only over high barriers.", "The groups are judged by their atoms' distances, and leave out bonds to metals.", "A label such as Ag1 counts that element's sites, in the structure's order.", "Our list of phases has no other structure of this formula, so none was compared.", "Without a U, the gap in r²SCAN+rVV10 of a compound with moments on an open d shell can be several times too narrow.", "r²SCAN+rVV10 can choose the wrong magnetic order, or give one to a crystal that really has none."], "structure": {"cell": {"a": 6.119, "b": 8.637, "c": 14.129, "alpha": 75.15, "beta": 90.24, "gamma": 89.2}, "sites": [["Ag", "2i", 0.123, 0.0676, 0.3946], ["Ag", "2i", 0.2012, 0.4886, 0.7599], ["Co", "2i", 0.0353, 0.9447, 0.1439], ["C", "2i", 0.167, 0.2711, 0.0701], ["C", "2i", 0.1835, 0.2451, 0.1766], ["C", "2i", 0.2093, 0.3989, 0.9905], ["C", "2i", 0.2847, 0.5604, 0.9883], ["C", "2i", 0.3704, 0.4783, 0.3868], ["C", "2i", 0.3815, 0.1602, 0.5866], ["C", "2i", 0.4652, 0.7845, 0.4959], ["C", "2i", 0.4723, 0.6548, 0.5787], ["O", "2i", 0.0328, 0.755, 0.2655], ["O", "2i", 0.1359, 0.1057, 0.2257], ["O", "2i", 0.1883, 0.4755, 0.4352], ["O", "2i", 0.1997, 0.2367, 0.5802], ["O", "2i", 0.2389, 0.3583, 0.2123], ["O", "2i", 0.2889, 0.9852, 0.8297], ["O", "2i", 0.3124, 0.6615, 0.911], ["O", "2i", 0.3221, 0.5873, 0.0741], ["O", "2i", 0.3503, 0.8813, 0.1122], ["O", "2i", 0.4105, 0.5906, 0.3156], ["O", "2i", 0.4384, 0.0439, 0.6546], ["N", "2i", 0.0867, 0.2026, 0.9381], ["N", "2i", 0.0893, 0.153, 0.0348], ["N", "2i", 0.1596, 0.3511, 0.9095], ["N", "2i", 0.1696, 0.7866, 0.5795], ["N", "2i", 0.2749, 0.8617, 0.4991], ["N", "2i", 0.2856, 0.6614, 0.6282], ["H", "2i", 0.0446, 0.2355, 0.6745], ["H", "2i", 0.1767, 0.7028, 0.2856], ["H", "2i", 0.1826, 0.3763, 0.4949], ["H", "2i", 0.2878, 0.4869, 0.1369], ["H", "2i", 0.306, 0.8698, 0.859], ["H", "2i", 0.3318, 1.0053, 0.7585], ["H", "2i", 0.3761, 0.7748, 0.1032], ["H", "2i", 0.4868, 0.9242, 0.1313]], "relaxed_in": "r²SCAN+rVV10", "before_relaxation": {"source": "a measured one from the Crystallography Open Database", "space_group": "P-1", "cell": {"a": 6.238, "b": 8.666, "c": 14.49, "alpha": 74.19, "beta": 89.09, "gamma": 88.7}, "sites": [["Ag", "2i", 0.1241, 0.0693, 0.3889], ["Ag", "2i", 0.2113, 0.4968, 0.7618], ["Co", "2i", 0.0321, 0.9408, 0.1449], ["C", "2i", 0.1666, 0.271, 0.0655], ["C", "2i", 0.1812, 0.2426, 0.1706], ["C", "2i", 0.2082, 0.3975, 0.9866], ["C", "2i", 0.283, 0.5614, 0.9822], ["C", "2i", 0.3727, 0.4704, 0.3868], ["C", "2i", 0.3925, 0.1587, 0.5892], ["C", "2i", 0.4583, 0.7871, 0.4949], ["C", "2i", 0.469, 0.6613, 0.5777], ["O", "2i", 0.0289, 0.7544, 0.2672], ["O", "2i", 0.1348, 0.1067, 0.221], ["O", "2i", 0.1952, 0.468, 0.436], ["O", "2i", 0.2116, 0.2338, 0.582], ["O", "2i", 0.2342, 0.3582, 0.2035], ["O", "2i", 0.2862, 0.9868, 0.8301], ["O", "2i", 0.3092, 0.6603, 0.9043], ["O", "2i", 0.3186, 0.5899, 0.064], ["O", "2i", 0.3457, 0.8711, 0.1169], ["O", "2i", 0.407, 0.5795, 0.3146], ["O", "2i", 0.4479, 0.0476, 0.6569], ["N", "2i", 0.0893, 0.2017, 0.9377], ["N", "2i", 0.0903, 0.1513, 0.0334], ["N", "2i", 0.1615, 0.3516, 0.9085], ["N", "2i", 0.1692, 0.7924, 0.5804], ["N", "2i", 0.272, 0.8663, 0.4977], ["N", "2i", 0.2866, 0.6683, 0.6278], ["H", "2i", 0.033, 0.229, 0.683], ["H", "2i", 0.151, 0.715, 0.285], ["H", "2i", 0.2015, 0.3943, 0.4855], ["H", "2i", 0.2771, 0.5144, 0.1076], ["H", "2i", 0.308, 0.888, 0.858], ["H", "2i", 0.333, 0.999, 0.773], ["H", "2i", 0.372, 0.778, 0.111], ["H", "2i", 0.466, 0.909, 0.125]]}}, "values": {"formation_energy_eV_per_atom": -0.642, "energy_above_hull_meV_per_atom": 182, "cohesive_energy_eV_per_atom": 4.86, "band_gap_eV": 1.79, "gap_is_direct": true, "least_direct_gap_eV": 1.79, "density_g_per_cm3": 2.94, "volume_Å3_per_atom": 10.02, "magnetic_order": "antiferromagnetic", "kind_of_order_is_decided_in_this_method": true, "net_moment_μB_per_formula_unit": 0.0, "covalent_groups_of_non_metals_per_formula_unit": {"C4HN3O4": 2, "H2O": 3}, "dimensions_of_bonding": 2, "is_polar": false, "nearest_neighbours_Å": {"O–H": 0.97, "C–O": 1.23, "N–N": 1.32, "C–N": 1.34, "Co–O": 2.05, "Ag–N": 2.14}, "neighbours": {"Ag1": "2 N at 2.19 and 2.26 Å and 2 O at 2.33 and 2.98 Å [AgN₂O₂, with angles of 62 to 166°; 2 more N at 3.00 to 3.09 Å]", "Ag2": "2 N at 2.14 and 2.16 Å (166° apart) and 4 O at 2.66 to 3.05 Å [2 more N at 3.13 Å]", "Co": "4 O at 2.05 to 2.13 Å and 2 N at 2.07 and 2.08 Å [CoO₄N₂ octahedron, angles 78 to 101°]", "C1, C3, C7 and C8": "1 N at 1.34 to 1.35 Å and 2 C at 1.39 to 1.48 Å", "C2, C4, C5 and C6": "2 O at 1.23 to 1.31 Å (121 to 126° apart) and 1 C at 1.47 to 1.48 Å", "O1": "2 H at 0.99 Å (108° apart), 1 Co at 2.05 Å and 1 Ag at 2.66 Å (Co–O–Ag 113°)", "O2": "1 C at 1.26 Å, 1 Co at 2.12 Å and 1 Ag at 2.33 Å", "O3 and O8": "1 H at 1.04 to 1.09 Å and 1 C at 1.31 Å", "O4": "1 C at 1.28 Å", "O5": "1 C at 1.26 Å and 1 H at 1.37 Å", "O6 and O9": "2 H at 0.97 to 1.01 Å (107 to 110° apart) and 1 Co at 2.08 to 2.13 Å", "O7, O10 and O11": "1 C at 1.23 to 1.24 Å and 1 Ag at 2.76 to 2.98 Å (C–O–Ag 103 to 108°)", "N1": "2 N at 1.32 and 1.33 Å (110° apart) and 1 Co at 2.07 Å", "N2": "1 N at 1.32 Å, 1 C at 1.34 Å (N–N–C 108°) and 1 Co at 2.08 Å", "N3, N5 and N6": "1 N at 1.32 to 1.33 Å, 1 C at 1.34 to 1.35 Å (N–N–C 108 to 109°) and 1 Ag at 2.14 to 2.19 Å", "N4": "2 N at 1.32 and 1.33 Å (110° apart) and 1 Ag at 2.26 Å", "H1, H2, H6 and H8": "1 O at 0.98 to 1.01 Å, facing 1 O at 1.57 to 1.74 Å (O–H···O 170 to 174°)", "H3": "1 O at 1.04 Å, facing 1 O at 1.47 Å (O–H···O 174°)", "H4": "2 O at 1.09 and 1.37 Å (177° apart)", "H5 and H7": "1 O at 0.97 to 0.98 Å, facing 1 O at 1.76 to 1.80 Å (O–H···O 159 to 175°)"}, "shortest_distances_of_other_pairs_Å": {"Ag–C": 3.09, "Ag–Ag": 3.29, "Ag–Co": 3.94, "Co–Co": 3.95}, "lowest_mixture_of_other_formulas": [{"formula": "C3H3O3N3", "space_group": "C2/c", "share_of_atoms": 0.611, "formation_energy_eV_per_atom": -0.711, "structure_is_from": "the Materials Project"}, {"formula": "CoCO3", "space_group": "R-3c", "share_of_atoms": 0.139, "formation_energy_eV_per_atom": -1.426, "structure_is_from": "the Materials Project"}, {"formula": "NH4HCO3", "space_group": "Pccn", "share_of_atoms": 0.139, "formation_energy_eV_per_atom": -0.965, "structure_is_from": "the Materials Project"}, {"formula": "Ag", "share_of_atoms": 0.056}, {"formula": "CO2", "space_group": "Pa-3", "share_of_atoms": 0.042, "formation_energy_eV_per_atom": -1.384, "structure_is_from": "the Materials Project"}, {"formula": "C", "share_of_atoms": 0.014}], "energy_above_that_mixture_meV_per_atom": 182}, "measured": ["The calculation began from the structure of COD 1544046 (Inorganica Chimica Acta, 2014, doi:10.1016/j.ica.2013.09.039)."], "notes_on_the_results": {"notes": ["DFT reaches this structure both by itself and after a learned potential has taken the relaxation's first steps. No distortion of lower symmetry was looked for, except any that an order of spins or orbitals brings, so the crystal may be unstable against one.", "Through its 2 O and 2 N, Ag1 shares a corner with 1 Co. Through its 4 O and 2 N, Ag2 shares a corner with 1 Co. Through its 4 O and 2 N, Co shares corners with 2 Ag. That count leaves out C.", "The strongest bonds, judged by their lengths, form layers, and the shortest contact between those is O–H at 1.57 Å. Between atoms other than H it is O–O at 2.57 Å.", "The formation energy is relative to fcc Ag, ferromagnetic fcc Co (lower in r²SCAN+rVV10 than its usual form), graphite, O₂ molecules, N₂ molecules and H₂ molecules.", "The band gap is direct, at the zone-boundary point k = (0, 0.5, 0.5). The conduction bands are as low at the zone-boundary point k = (0, 0.5, 0), to within 0.01 eV. Here k is in the reciprocal axes of the conventional cell."]}, "run_times": {"relaxation_and_ground_state": ["The learned potential PET-OMat, first guess at the structure, which DFT may not use (72 atoms): 35 s on 4 vCPUs (AMD EPYC).", "r²SCAN+rVV10 single point, 24 runs: from 11 s (72 atoms, 12 k-points, light settings) to 76 s (144 atoms, 8 k-points, spin-polarised, light settings) on 16 vCPUs, summing to 14 min.", "r²SCAN+rVV10 relaxation, 5 runs (72 atoms, spin-polarised): from 32 s (18 k-points, 2 steps) to 2.7 min (64 k-points, 3 steps) on 16 vCPUs (AMD EPYC), summing to 8.1 min.", "r²SCAN+rVV10 single point with band energies, 2 runs (72 atoms, 64 k-points, spin-polarised): 2.8 min (bands at 30 k-points) and 3.8 min (bands at 80 k-points) on 16 vCPUs (AMD EPYC).", "Together these used 7.6 vCPU-hours."]}}